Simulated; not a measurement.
{"formula": "Na2S4O6·2H2O", "space_group": "C2", "property": "dielectric response", "method": {"name": "r²SCAN perturbation theory, at 0 K", "program": "dft"}, "notes": ["Harmonic stretches of bonds to H lie several per cent above the real ones.", "Any group that turns in the real crystal, and would add to the static permittivity, is held here in one orientation.", "The indices and the reflectance, at normal incidence, hold well below the gap and above the vibrations, and the polarisability is by Clausius and Mossotti's relation. A single permittivity is a mean over directions, and the single index and the reflectance follow from the mean electronic permittivity. The principal indices are listed lowest first, and the birefringence is their spread.", "Tensors have x along a and y in the plane of a and b, and a Born tensor is that of the atom at its site's listed position, with a row for each direction of the field. An element's sites are numbered in the structure's order.", "The listed frequencies are harmonic, at Γ and transverse, with each degenerate set given once. Stability away from Γ wasn't calculated.", "The static permittivity is for a cell that keeps its shape, so it leaves out any part from a piezoelectric strain.", "The remaining notes are on the crystal's structure and ground state.", "The gap in r²SCAN is typically 20 to 30% too narrow, by our tests."], "values": {"static_permittivity": 4.88, "electronic_permittivity": 2.54, "ionic_permittivity": 2.34, "refractive_index": 1.59, "principal_refractive_indices": [1.542, 1.553, 1.679], "birefringence": 0.137, "reflectance_below_the_gap": 0.052, "electronic_polarisability_Å3_per_formula_unit": 19.4, "static_permittivity_tensor": [[5.58, 0, -0.65], [0, 4.04, 0], [-0.65, 0, 5.0]], "electronic_permittivity_tensor": [[2.68, 0, -0.2], [0, 2.41, 0], [-0.2, 0, 2.51]], "born_charges_e": [{"site": "Na", "mean": 1.21, "tensor": [[1.33, -0.31, 0.04], [-0.1, 1.07, -0.04], [-0.03, -0.02, 1.24]]}, {"site": "H1", "mean": 0.47, "tensor": [[0.32, -0.07, -0.04], [-0.08, 0.53, 0.19], [-0.01, 0.07, 0.55]]}, {"site": "H2", "mean": 0.52, "tensor": [[0.32, 0.01, -0.13], [0.04, 0.52, -0.29], [-0.12, -0.15, 0.72]]}, {"site": "S1", "mean": -0.17, "tensor": [[-0.31, -0.28, -0.14], [0.01, -0.21, -0.15], [-0.02, 0.16, 0.02]]}, {"site": "S2", "mean": 2.87, "tensor": [[3.23, 0.72, 0.26], [0.09, 2.84, -0.03], [-0.29, -0.32, 2.53]]}, {"site": "O1", "mean": -1.27, "tensor": [[-0.96, -0.22, 0], [0.26, -1.91, 0.17], [0.05, 0.29, -0.96]]}, {"site": "O2", "mean": -0.96, "tensor": [[-0.79, 0.1, 0.03], [0.12, -1.02, 0.11], [0.02, 0.1, -1.08]]}, {"site": "O3", "mean": -1.39, "tensor": [[-1.88, -0.06, 0.74], [0, -0.91, -0.03], [0.74, -0.07, -1.39]]}, {"site": "O4", "mean": -1.27, "tensor": [[-1.26, -0.13, -0.76], [-0.05, -0.92, -0.01], [-0.34, 0.15, -1.64]]}], "infrared_active_frequencies_cm-1": [64, 79, 88, 91, 97, 105, 111, 119, 125, 130, 138, 147, 171, 183, 187, 191, 201, 216, 237, 267, 277, 291, 306, 306, 380, 381, 442, 445, 497, 517, 518, 520, 537, 542, 581, 617, 625, 633, 672, 1024, 1051, 1217, 1220, 1235, 1236, 1617, 1624, 3631, 3634, 3724, 3729], "permittivity_that_each_adds": [0.0, 0.0, 0.25, 0.0, 0.14, 0.0, 0.09, 0.0, 0.01, 0.19, 0.0, 0.03, 0.01, 0.04, 0.31, 0.12, 0.01, 0.28, 0.07, 0.0, 0.0, 0.01, 0.0, 0.02, 0.01, 0.02, 0.02, 0.12, 0.04, 0.0, 0.04, 0.01, 0.0, 0.02, 0.17, 0.09, 0.02, 0.02, 0.01, 0.03, 0.01, 0.02, 0.0, 0.05, 0.03, 0.0, 0.0, 0.0, 0.0, 0.01, 0.0], "other_optical_frequencies_cm-1": [], "highest_polar_longitudinal_frequency_cm-1": 3737}, "structure": {"cell": {"a": 14.514, "b": 6.331, "c": 5.42, "beta": 105.7}, "sites": [["Na", "4c", 0.2278, 0, 0.4784], ["H", "4c", 0.086, 0.6464, 0.258], ["H", "4c", 0.0975, 0.6559, 0.5519], ["S", "4c", 0.0234, 0.085, 0.8414], ["S", "4c", 0.1343, 0.3193, 0.9168], ["O", "4c", 0.0892, 0.5271, 0.8836], ["O", "4c", 0.1245, 0.7058, 0.4171], ["O", "4c", 0.1813, 0.2672, 0.7183], ["O", "4c", 0.193, 0.2801, 0.1767]], "relaxed_in": "r²SCAN", "starting_structure": "a calculated one from the Materials Project"}, "ground_state": {"method": "r²SCAN", "program": "dft", "energy_above_hull_meV_per_atom": 40, "magnetic_order": "none"}, "notes_on_the_results": {"notes": ["Of the 2.34 that the ions add to the mean permittivity, 0.31 comes from the vibration at 187 cm⁻¹ (kinetic energy 67% Na and 26% O), 0.28 from that at 216 cm⁻¹ (73% Na and 22% O) and 0.25 from that at 88 cm⁻¹ (74% O and 11% H). The polar vibrations' mean frequency, weighted by what each adds and taken over inverse squares, is 159 cm⁻¹.", "The lowest optical vibration's kinetic energy is 66% S and 31% O, and the highest one's 93% H."], "on_the_method": {"known_error": "In our tests against measurements, in r²SCAN, electronic permittivities of main-group and closed-shell compounds were typically 4% too high (65 crystals), and static ones under 20 were 4% off (85, mostly measured at room temperature), but no tested crystal was molecular or hydrogen-bonded."}}, "run_times": {"this_property": ["r²SCAN DFPT Γ-point phonons, permittivity and Born charges with their ground state (18 atoms, 48 k-points, further k-points of its own for the field's response): 43 s on 16 vCPUs (AMD EPYC)."]}}